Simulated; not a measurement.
{"formula": "BaMg3TiN4", "space_group": "Cm", "property": "orbital make-up of the electronic states", "method": {"name": "r²SCAN, with Löwdin's projections of the states", "program": "our DFT code", "known_error": "In our tests on 61 crystals, our DFT code and VASP agreed within 0.05 eV on a centre and 1 point on a share nine times in ten, but another choice of orbitals often changes a share by 10 to 60% of itself, and typically moves a centre by 0.1 eV, or by 0.3 for an early metal's d and 0.7 for a metal's p."}, "notes": ["Our DFT code projects the states on free atoms' orbitals, made orthogonal by Löwdin's method, and our own script averages over energy, so counts and shares are approximate.", "A shell's centre is the mean energy of the middle 80% of its filled states, over all its element's atoms, and its marks are the means around their 10% and 90% points. Its count includes its share of the bonds, so a formally empty shell has one too.", "What a shell has below the lowest energy that is counted, as in the 2s bands of N, O and F, is left out, so its count can be short.", "Energies are from the valence-band top, and states are counted down to −12 eV, or −17 for Ba 5p. A shell may have gaps between its marks, so its centre is a mean and needn't be a level. Weight in a distant band can pull a mark far out, and the centre too.", "The shares of the highest filled and the lowest empty state are means over any states that are degenerate with them. Those within 0.3 eV can differ, since a flatter band nearby can outweigh that state.", "The rest of the states lies in shells that aren't named, such as most elements' outer s, or in no orbital, as between the atoms. Most metals' empty p shells aren't projected on, so their neighbours' counts and shares take in part of that weight.", "The empty d shell of Ba is projected on for the shares, and not for the counts.", "The d shell of Ba is wide enough to take in part of the neighbours' states, so its weight in the filled states can be too high.", "These states are calculated without spin–orbit coupling, which would split Ba 5p.", "The remaining notes are on the crystal's structure and ground state.", "The gap in r²SCAN is typically 20 to 30% too narrow, by our tests."], "structure": {"cell": {"a": 11.807, "b": 3.516, "c": 8.434, "beta": 134.28}, "sites": [["Ba", "2a", 0, 0, 0], ["Mg", "2a", 0.1848, 0, 0.5553], ["Mg", "2a", 0.3748, 0, 0.1948], ["Mg", "2a", 0.651, 0, 0.8303], ["Ti", "2a", 0.8204, 0, 0.4572], ["N", "2a", 0.2541, 0, 0.8546], ["N", "2a", 0.4044, 0, 0.6183], ["N", "2a", 0.62, 0, 0.3696], ["N", "2a", 0.7781, 0, 0.1967]], "relaxed_in": "r²SCAN", "starting_structure": "a calculated one, made by putting other elements into a structure from the Materials Project or the Crystallography Open Database and relaxing it with the learned potential PET-OMat"}, "values": {"filled_shells": {"Ba 5p": {"electrons_per_atom": 5.9, "centre_eV": -11.88, "lower_mark_eV": -13.5, "upper_mark_eV": -10.8}, "Ti 3d": {"electrons_per_atom": 2.4, "centre_eV": -2.37, "lower_mark_eV": -3.6, "upper_mark_eV": -1.1}, "N 2p": {"electrons_per_atom": 4.7, "centre_eV": -1.7, "lower_mark_eV": -3.3, "upper_mark_eV": -0.4}}, "shares_within_0.3_eV_of_the_valence_band_top_percent": {"N 2p": 89, "Ba 5d": 4, "Ti 3d": 2, "the rest": 6}, "shares_within_0.3_eV_of_the_conduction_band_bottom_percent": {"Ti 3d": 50, "Ba 5d": 29, "N 2p": 10, "the rest": 12}, "shares_of_the_highest_filled_state_percent": {"N 2p": 93, "Ba 5d": 3, "the rest": 4}, "shares_of_the_lowest_empty_state_percent": {"Ti 3d": 55, "Ba 5d": 24, "N 2p": 9, "the rest": 13}}, "ground_state": {"method": "r²SCAN", "program": "our DFT code", "energy_above_hull_meV_per_atom": 0, "magnetic_order": "none"}, "notes_on_the_results": {"notes": ["The highest energy at which Ba 5p holds most of the states is −11.00 eV, and the next band begins 6.95 eV above that."]}, "run_times": {"this_property": ["Our DFT code, r²SCAN single point with density of states, 2 runs (9 atoms, 8×8×8 k-mesh, 17×17×17 k-mesh for the density of states): 67 to 68 s each on 16 vCPUs (AMD EPYC).", "Of these, the runs added for the analysis of the shells (methods run: r²SCAN) used 18 vCPU-minutes.", "Of these, the runs added for the analysis of the band edges (methods run: r²SCAN) used 18 vCPU-minutes.", "A calculation may also rest on runs that weren't added for it."]}}